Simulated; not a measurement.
{"material": "amorphous SiO₂/largely crystalline HfO₂ with an oxide layer of 50% Be and 50% V", "family": "dipole layers between amorphous silica and largely crystalline hafnia", "design": {"dopant": "V", "codopant": "Be", "share": 50}, "added_cations_1e14_per_cm2": {"Be": 3.63, "V": 3.63}, "method": "Learned potentials made this structure. NEP89 quenched the two films, and PET-MAD relaxed them, and then, with every mass set to 25 u, melted the middle of the stack at 5000 K, held it at 3200 K for 4.5 ps, cooled it to 1400 K in 9 ps and then to 100 K, and relaxed it. r²SCAN at 500 eV (PAW, Γ point, dipole correction) then relaxed it for up to 12 steps, towards 0.12 eV/Å. Atoms tagged 0 stayed where the potentials put them, and those tagged 2 moved as one body. The undoped stacks' and crystalline oxides' values were calculated beforehand in the DFT code, with the same PAW files. A threshold shift is the vacuum step of a blank, which is the same stack with a layer of HfO₂, less this stack's.", "check_against_measurements": "This method missed its check: for six elements, differences between mean shifts were 0.32 V off, where 0.25 was allowed and predicting no change gives 0.44. That supports a large change's direction, and not its size. The other quantities are unchecked. No measured shift was compared for Be. No measured shift was compared for V.", "limits": "There is no silicon channel, gate metal or fixed charge, and the layer was put at the interface by hand. The potentials have no explicit long-range electrostatics. PET-MAD's energies favour large dipoles more than r²SCAN's do, so it probably exaggerates differences between layers. The slab's free faces can set its gap. The melt's height is fixed by an assumed volume for each oxide, which the added thickness mostly repeats.", "note": "This is one small glass. Its step scatters from glass to glass by 0.6 to 1.2 V, depending on the layer, so only the mean of many is a prediction. A state's shares are as the DFT code divides it among the atoms, and another division would give other shares.", "zero_of_the_shifts": "The blank only adds HfO₂ to HfO₂, which should shift nothing, yet its vacuum step lies 0.26 ± 0.05 V from that of the stack with no layer, for an unknown cause. So the zero of these shifts is unsure by about that much, and those from the blank were mostly more negative than the measured ones.", "threshold_shift_of_all_cells_V": {"mean": 0.004, "standard_error": 0.084, "cells": 123, "mean_from_the_stack_with_no_layer": 0.261}, "r2SCAN": {"vacuum_step_hafnia_less_silica_eV": -0.935, "slab_gap_eV": 2.468, "highest_filled_state_shares": {"O": 0.95, "Si": 0.0, "Hf": 0.05, "V": 0.0, "Be": 0.0}, "lowest_empty_state_shares": {"O": 0.26, "Si": 0.0, "Hf": 0.04, "V": 0.7, "Be": 0.0}, "threshold_shift_V": -0.76, "largest_force_left_eV_per_angstrom": 0.76, "dopants": {"Be": {"effective_coordination_number": 3.15, "oxygen_bond_angstrom": 1.578, "share_of_its_oxygens_on_Si": 0.31, "share_of_its_oxygens_on_Hf": 0.69}, "V": {"effective_coordination_number": 4.0, "oxygen_bond_angstrom": 1.722, "share_of_its_oxygens_on_Si": 0.06, "share_of_its_oxygens_on_Hf": 0.82}}, "Si_O_Si_bridges": 45, "oxygens_on_one_Si": 6, "O_O_bonds": 0}, "structure_from_the_learned_potentials": {"cell_angstrom": [10.5, 10.5, 29.0], "elements": "O O O O O Si Si O O O O O O O Si O O Si O O O Si Si Si Si O O Si O O O Si O Si O O O O O O O Si O O O Si O Si O O Si Si O O Si O Si O O Si Si O O O Si O Si O O Si O Si O O O O Hf Hf O Hf Hf O O O O O O O O Hf O O Hf Hf O Hf O Hf Hf O O O Hf O Hf Hf O Hf O Hf O O O O Hf O Hf Hf O Hf O Hf O Hf O O O O O O O O O O O O O O O Hf Hf Hf O O O O O V O Be O O O V Be Be O V O O O O Be O O V", "tags": "0001000011000001111000010111010011111001001001101011111011010011100111102112122122111112222121222111112112221121221212221112111222121122212121121111111111111111111111", "positions_angstrom": [[8.595, 2.858, 5.314], [7.49, 2.323, 7.624], [4.572, 2.184, 7.908], [7.412, 5.394, 16.347], [8.938, 7.068, 8.565], [7.246, 3.088, 6.215], [4.482, 1.883, 6.319], [7.182, 4.684, 6.498], [8.365, 3.376, 12.109], [4.072, 0.48, 9.816], [0.291, 10.341, 7.978], [3.583, 8.041, 5.862], [9.866, 8.601, 6.272], [5.073, 6.066, 6.426], [10.054, 2.414, 5.916], [10.314, 4.674, 11.668], [2.248, 5.966, 12.0], [4.17, 2.047, 9.487], [2.713, 2.57, 10.105], [5.875, 2.416, 5.635], [7.478, 7.368, 6.464], [3.532, 6.531, 6.466], [8.811, 2.454, 8.546], [5.695, 8.11, 11.175], [6.568, 6.095, 7.001], [8.93, 3.71, 9.51], [2.659, 8.868, 10.668], [2.317, 2.036, 11.616], [2.935, 6.519, 7.987], [3.535, 5.055, 9.95], [10.207, 0.818, 5.578], [3.209, 9.513, 6.45], [1.265, 2.863, 12.486], [2.148, 9.642, 12.01], [3.178, 9.621, 13.238], [1.682, 0.576, 11.469], [8.969, 1.14, 9.47], [2.65, 5.409, 5.652], [6.499, 6.269, 8.622], [5.305, 2.678, 10.482], [4.184, 0.282, 6.074], [2.167, 3.931, 6.193], [1.009, 5.748, 9.668], [8.343, 9.506, 8.091], [10.048, 2.59, 7.526], [7.695, 6.75, 9.618], [3.693, 1.917, 12.456], [9.527, 10.202, 8.988], [7.97, 5.636, 10.739], [0.786, 3.398, 5.49], [3.786, 5.569, 11.468], [4.52, 8.899, 13.805], [9.918, 9.388, 10.305], [5.062, 8.683, 9.799], [0.791, 5.923, 11.263], [2.064, 4.099, 7.828], [3.691, 9.454, 9.545], [2.026, 7.146, 15.239], [1.741, 9.798, 5.854], [8.87, 4.36, 10.962], [8.673, 8.107, 7.296], [3.147, 9.31, 8.052], [10.238, 7.104, 11.47], [7.279, 3.948, 18.902], [9.969, 8.662, 11.744], [3.262, 2.797, 5.789], [2.335, 5.307, 8.898], [7.221, 7.931, 10.63], [6.162, 2.376, 13.025], [4.963, 2.859, 12.102], [8.788, 9.045, 12.735], [0.245, 10.005, 6.388], [3.939, 2.631, 23.619], [6.721, 9.557, 17.495], [4.924, 2.45, 19.938], [1.498, 2.63, 23.68], [6.164, 2.36, 18.368], [2.647, 4.38, 23.254], [9.147, 7.879, 21.666], [0.966, 0.819, 16.362], [0.058, 6.129, 22.156], [9.188, 9.635, 23.616], [5.167, 6.003, 20.004], [2.666, 6.466, 19.46], [4.369, 7.39, 14.246], [2.636, 9.152, 19.397], [4.892, 9.812, 15.186], [9.187, 2.634, 23.618], [6.746, 2.632, 23.673], [2.646, 0.879, 23.253], [6.427, 0.882, 21.855], [0.04, 6.145, 20.056], [7.893, 4.381, 23.247], [10.045, 2.827, 13.403], [1.497, 9.628, 23.678], [0.06, 2.631, 22.15], [9.15, 0.888, 21.662], [9.369, 0.698, 19.335], [3.555, 4.589, 19.548], [5.659, 2.53, 16.278], [1.802, 1.051, 18.501], [4.889, 4.308, 17.961], [2.646, 7.878, 23.256], [2.91, 1.62, 15.864], [3.789, 3.43, 16.326], [5.308, 6.132, 22.146], [6.422, 4.382, 21.856], [7.894, 7.881, 23.248], [0.715, 7.756, 17.548], [9.018, 10.186, 14.321], [3.899, 0.882, 21.668], [9.693, 4.795, 17.628], [6.746, 6.132, 23.671], [3.94, 9.634, 23.625], [1.011, 7.854, 19.494], [3.898, 7.886, 21.669], [4.26, 7.866, 19.473], [7.896, 0.882, 23.245], [1.175, 0.881, 21.864], [0.062, 9.629, 22.149], [2.477, 9.708, 16.495], [8.972, 4.908, 19.527], [4.471, 0.817, 17.806], [5.309, 2.631, 22.147], [5.118, 7.364, 17.776], [3.595, 4.918, 15.196], [10.215, 2.626, 19.708], [1.173, 4.382, 21.868], [1.499, 6.129, 23.686], [3.942, 6.132, 23.622], [10.408, 9.535, 20.02], [6.747, 9.632, 23.674], [0.589, 2.689, 17.048], [9.913, 0.313, 17.52], [9.144, 4.388, 21.663], [3.895, 4.386, 21.666], [9.188, 6.131, 23.627], [2.344, 2.971, 20.055], [1.175, 7.876, 21.867], [3.616, 0.585, 19.576], [5.308, 9.632, 22.15], [6.347, 5.844, 18.101], [7.882, 6.449, 19.161], [6.424, 7.883, 21.857], [0.797, 9.035, 12.598], [7.786, 8.671, 15.21], [10.482, 1.303, 14.676], [1.275, 2.695, 18.646], [5.041, 9.681, 20.042], [3.772, 0.343, 16.372], [9.627, 4.277, 14.725], [0.16, 9.34, 15.334], [2.474, 3.943, 17.873], [6.609, 9.63, 15.925], [3.423, 6.391, 14.866], [6.968, 2.064, 15.684], [4.858, 6.76, 11.484], [1.384, 8.39, 16.107], [5.599, 9.006, 12.541], [8.688, 1.266, 13.048], [7.397, 0.631, 15.287], [4.454, 4.387, 12.327], [7.548, 2.148, 12.563], [8.148, 2.79, 16.402], [7.517, 1.12, 19.02], [8.771, 4.36, 16.256]]}, "structure_after_r2SCAN": {"cell_angstrom": [10.5, 10.5, 29.0], "elements": "O O O O O Si Si O O O O O O O Si O O Si O O O Si Si Si Si O O Si O O O Si O Si O O O O O O O Si O O O Si O Si O O Si Si O O Si O Si O O Si Si O O O Si O Si O O Si O Si O O O O Hf Hf O Hf Hf O O O O O O O O Hf O O Hf Hf O Hf O Hf Hf O O O Hf O Hf Hf O Hf O Hf O O O O Hf O Hf Hf O Hf O Hf O Hf O O O O O O O O O O O O O O O Hf Hf Hf O O O O O V O Be O O O V Be Be O V O O O O Be O O V", "tags": "0001000011000001111000010111010011111001001001101011111011010011100111102112122122111112222121222111112112221121221212221112111222121122212121121111111111111111111111", "positions_angstrom": [[8.595, 2.858, 5.314], [7.49, 2.323, 7.624], [4.572, 2.184, 7.908], [7.528, 5.376, 16.056], [8.938, 7.068, 8.565], [7.246, 3.088, 6.215], [4.482, 1.883, 6.319], [7.182, 4.684, 6.498], [8.359, 3.426, 12.149], [4.069, 0.46, 9.816], [0.291, 10.341, 7.978], [3.583, 8.041, 5.862], [9.866, 8.601, 6.272], [5.073, 6.066, 6.426], [10.054, 2.414, 5.916], [10.373, 4.632, 11.614], [2.318, 5.892, 11.984], [4.19, 2.025, 9.502], [2.76, 2.582, 10.16], [5.875, 2.416, 5.635], [7.478, 7.368, 6.464], [3.532, 6.531, 6.466], [8.811, 2.454, 8.546], [5.713, 8.092, 11.121], [6.568, 6.095, 7.001], [8.893, 3.696, 9.526], [2.659, 8.817, 10.65], [2.329, 2.044, 11.668], [2.935, 6.519, 7.987], [3.566, 5.017, 9.908], [10.207, 0.818, 5.578], [3.209, 9.513, 6.45], [1.203, 2.78, 12.53], [2.149, 9.605, 11.984], [3.168, 9.499, 13.215], [1.794, 0.56, 11.442], [8.978, 1.137, 9.469], [2.65, 5.409, 5.652], [6.499, 6.269, 8.622], [5.359, 2.585, 10.514], [4.184, 0.282, 6.074], [2.167, 3.931, 6.193], [1.036, 5.77, 9.677], [8.343, 9.506, 8.091], [10.048, 2.59, 7.526], [7.707, 6.735, 9.609], [3.706, 1.966, 12.529], [9.527, 10.202, 8.988], [8.014, 5.65, 10.746], [0.786, 3.398, 5.49], [3.848, 5.528, 11.419], [4.532, 8.786, 13.737], [9.966, 9.327, 10.248], [5.068, 8.67, 9.756], [0.839, 5.891, 11.277], [2.064, 4.099, 7.828], [3.688, 9.436, 9.54], [2.066, 6.902, 14.99], [1.741, 9.798, 5.854], [8.906, 4.363, 10.975], [8.673, 8.107, 7.296], [3.147, 9.31, 8.052], [10.313, 7.079, 11.523], [7.424, 3.615, 18.438], [9.974, 8.629, 11.699], [3.262, 2.797, 5.789], [2.335, 5.307, 8.898], [7.237, 7.937, 10.586], [6.214, 2.299, 13.072], [5.018, 2.82, 12.126], [8.737, 9.009, 12.613], [0.245, 10.005, 6.388], [4.037, 2.304, 23.376], [6.783, 9.426, 17.369], [5.118, 2.16, 19.745], [1.596, 2.303, 23.437], [6.259, 1.997, 18.136], [2.745, 4.052, 23.011], [9.245, 7.552, 21.422], [1.066, 0.542, 16.14], [0.156, 5.802, 21.912], [9.286, 9.307, 23.372], [5.26, 5.699, 19.765], [2.762, 6.169, 19.246], [4.446, 7.267, 14.161], [2.719, 8.86, 19.151], [4.936, 9.705, 15.093], [9.285, 2.307, 23.375], [6.844, 2.304, 23.43], [2.744, 0.552, 23.01], [6.525, 0.555, 21.611], [0.122, 5.799, 19.791], [7.991, 4.054, 23.004], [9.992, 2.835, 13.521], [1.595, 9.301, 23.435], [0.158, 2.304, 21.906], [9.248, 0.56, 21.419], [9.497, 0.391, 19.106], [3.651, 4.294, 19.351], [5.811, 2.415, 16.035], [1.824, 0.724, 18.264], [4.943, 4.029, 17.779], [2.744, 7.551, 23.012], [2.994, 1.391, 15.675], [3.883, 3.21, 16.138], [5.406, 5.805, 21.902], [6.521, 4.055, 21.613], [7.992, 7.553, 23.004], [0.777, 7.48, 17.325], [9.063, 10.128, 14.192], [3.997, 0.555, 21.425], [9.743, 4.512, 17.31], [6.845, 5.805, 23.428], [4.038, 9.307, 23.382], [1.111, 7.526, 19.267], [3.996, 7.558, 21.425], [4.358, 7.591, 19.243], [7.994, 0.555, 23.002], [1.273, 0.553, 21.621], [0.16, 9.302, 21.906], [2.54, 9.422, 16.282], [9.063, 4.564, 19.252], [4.535, 0.632, 17.59], [5.407, 2.304, 21.903], [5.234, 7.09, 17.548], [3.704, 4.742, 15.06], [10.348, 2.352, 19.478], [1.271, 4.055, 21.625], [1.597, 5.802, 23.443], [4.04, 5.805, 23.379], [10.508, 9.211, 19.771], [6.845, 9.305, 23.43], [0.691, 2.436, 16.84], [9.953, 0.109, 17.255], [9.242, 4.06, 21.42], [3.993, 4.058, 21.422], [9.286, 5.804, 23.384], [2.581, 2.492, 19.77], [1.273, 7.548, 21.623], [3.649, 0.332, 19.361], [5.406, 9.305, 21.907], [6.435, 5.543, 17.845], [7.938, 6.089, 18.976], [6.522, 7.555, 21.613], [0.751, 9.105, 12.57], [7.887, 8.558, 15.118], [10.576, 1.137, 14.522], [1.374, 2.4, 18.412], [5.112, 9.399, 19.8], [3.865, 0.122, 16.154], [9.999, 4.632, 14.561], [0.209, 9.143, 15.178], [2.512, 3.703, 17.703], [6.689, 9.501, 15.795], [3.505, 6.212, 14.716], [6.977, 2.044, 15.14], [4.896, 6.733, 11.415], [1.424, 8.133, 15.883], [5.6, 8.984, 12.483], [8.731, 1.228, 12.938], [7.425, 0.52, 15.143], [4.584, 4.378, 12.271], [7.604, 2.129, 12.506], [8.348, 2.825, 15.249], [7.66, 0.867, 18.862], [8.891, 4.378, 15.867]]}, "run_times": ["melt and quench of 2 cells with the learned potential PET-MAD, 64 runs (166 atoms): 1,975 to 5,824 s each on 4 vCPUs (AMD EPYC, Intel Xeon).", "r²SCAN relaxation, 127 runs (166 atoms): 112 to 1,187 s each on 16 vCPUs (AMD EPYC, Intel Xeon).", "HSE06 single point, 4 runs (166 atoms): 580 to 856 s each on 16 vCPUs (AMD EPYC, Intel Xeon)."]}